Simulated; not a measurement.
{"formula": "Sc4Te3Se", "space_group": "Cmmm", "property": "surface energy and work function", "of": {"face": "(1 1 0)", "termination": "half a plane of Te, with Sc at 1.80 Å beneath it as cut"}, "method": {"name": "r²SCAN on a slab", "program": "dft", "known_error": "In our r²SCAN tests, work functions were 0.2 eV too low on average and up to 0.7 (37 faces of 16 crystals), and five elements' mean surface energies within 21% of measurement; compounds' are untested."}, "notes": ["The surface stress is rough: in our test on one face of a metal, it went from 0.8 to 1.9 N/m with the mesh and the thickness.", "The cut leaves half of one plane on each side, and a face that ends in a whole plane can have very different values.", "The cut breaks 20.7 Sc–Te (2.90 to 3.13 Å) bonds per nm², for the two new faces together.", "The slab is bare and stoichiometric. A learned potential (PET-OMat) chose its cut and starting positions, from which r²SCAN relaxed it. A reconstruction may have been missed, and no other thickness was tried.", "The values leave out spin–orbit coupling."], "structure": {"cell": {"a": 8.182, "b": 11.585, "c": 4.091}, "sites": [["Sc", "4g", 0.218, 0, 0], ["Sc", "4j", 0, 0.2301, 0.5], ["Te", "2c", 0.5, 0, 0.5], ["Te", "4e", 0.25, 0.25, 0], ["Se", "2d", 0, 0, 0.5]], "relaxed_in": "r²SCAN", "starting_structure": "a calculated one from the Alexandria database", "slab": {"atoms": 32, "thickness_A": 13.4, "surface_cell": {"a": 7.09, "b": 8.18, "gamma": 90.0}}}, "values": {"surface_energy_J_per_m2": 0.79, "work_function_eV": 4.52, "tensile_surface_stress_averaged_over_directions_N_per_m": 1.3, "outer_atoms_move_out_from_slab_middle_A": {"Te": {"least": -0.07, "greatest": 0.06}}}, "ground_state": {"method": "r²SCAN", "program": "dft", "energy_above_hull_meV_per_atom": 73, "magnetic_order": "none"}, "run_times": {"this_property": ["The learned potential PET-OMat, first guess at the structure, which DFT may not use (8 atoms): 7 s on 4 vCPUs (AMD EPYC).", "The learned potential PET-OMat, screening and relaxations of candidate slabs, 3 runs (at most 112 atoms): from 45 s (1 face) to 4.5 min (13 faces) on 16 vCPUs (AMD EPYC), summing to 6.1 min.", "r²SCAN relaxation in a fixed cell (24 atoms, 45 k-points, cell with vacuum, 5 steps): 95 s on 4 vCPUs (AMD EPYC 9R45).", "r²SCAN relaxation in a fixed cell, 2 runs (32 atoms, cell with vacuum): 30 s (25 k-points, 4 steps) and 94 s (30 k-points, 6 steps) on 16 vCPUs (AMD EPYC).", "r²SCAN single point (24 atoms, 98 k-points, cell with vacuum): 4 s on one H100 GPU.", "r²SCAN single point (8 atoms, 1,176 k-points): 1.8 min on 4 vCPUs (Intel Xeon Platinum 8488C).", "r²SCAN single point, 4 runs: from 19 s (8 atoms, 1,127 k-points) to 56 s (32 atoms, 56 k-points, cell with vacuum) on 16 vCPUs (AMD EPYC), summing to 2.1 min.", "Together these used 3.0 vCPU-hours and 4 s of an H100.", "These runs were for 3 cuts of its faces together."]}}